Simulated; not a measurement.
{"formula": "Ba2VCl6", "space_group": "P2_1/c", "property": "band gap", "method": {"name": "HSE06, without phonons or spin–orbit coupling", "program": "dft", "known_error": "In our tests on 44 magnetic insulators of 3d metals, HSE06 missed the measured gap, mostly an edge of absorption, by 0.7 eV on average, and was usually too wide."}, "notes": ["Excitations within a partly filled d shell can absorb light far below this gap.", "Coordinates of k are in the reciprocal axes of the conventional cell.", "The remaining notes are on the crystal's structure and ground state.", "r²SCAN+U+rVV10 can choose the wrong magnetic order, or give one to a crystal that really has none."], "caution": "The crystal's structure or ground state is in some doubt; see the notes after the results.", "values": {"band_gap_eV": 4.39, "gap_type": "indirect, but nearly direct", "valence_top_at": "zone-boundary point k = (0.5, 0.5, 0)", "conduction_bottom_at": "zone-boundary point k = (0.5, 0, 0)", "least_direct_gap_eV": 4.41, "least_direct_gap_at": "zone-boundary point k = (0.5, 0, 0)", "sizes_of_the_largest_moments_within_atomic_spheres_μB": {"V": 2.48}}, "structure": {"cell": {"a": 6.508, "b": 7.826, "c": 11.426, "beta": 122.95}, "sites": [["Ba", "4e", 0.2859, 0.1003, 0.7418], ["V", "2a", 0, 0, 0], ["Cl", "4e", 0.1706, 0.0179, 0.2534], ["Cl", "4e", 0.2066, 0.7132, 0.0455], ["Cl", "4e", 0.3614, 0.1656, 0.0417]], "relaxed_in": "r²SCAN+U+rVV10 (U = 1 eV on V)", "starting_structure": "a calculated one from the Alexandria database"}, "ground_state": {"method": "r²SCAN+U+rVV10", "program": "dft", "energy_above_hull_meV_per_atom": 3, "band_gap_eV": 3.44, "magnetic_order": "antiferromagnetic", "kind_of_order_is_decided_in_this_method": false}, "notes_on_the_results": {"notes": ["The remaining notes are on the crystal's structure and ground state.", "The magnetic order is undecided, since the lowest states are too close to rank with confidence.", "The gap depends on the order: in r²SCAN+U+rVV10 and on the same k-points, another state, with a net moment of 3.0 μB per formula unit, has a gap that is 0.12 eV narrower."]}, "run_times": {"this_property": ["HSE06 single point with band energies (18 atoms, 12 k-points, bands at 6 k-points, spin-polarised): 50 s on 16 vCPUs (Intel Xeon)."]}}